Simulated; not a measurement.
{"title": "On α-PdCl₂(110), one Pd atom takes 2 H in exchange for the surface's halide", "sort": "ligand exchange", "process": "A model of a step in thermal atomic layer etching. Materials and reagents are varied systematically, so this pair needn't be a known or workable etch.", "surface": "α-PdCl₂(110). The reacting atom is one of the top Pd atoms, chosen for its low coordination. It starts with 4 Cl as neighbours, of which no Cl is terminal.", "notation": "Each energy is that of its equation's right side less the left, so it's negative where energy is released. What isn't in square brackets is a gas.", "series": [{"series": "On chlorides, heavier halides and chlorinated surfaces, a metal atom takes 2 H in exchange for the surface's halide", "what_changes": "the surface", "here": "α-PdCl₂(110)"}, {"series": "On α-PdCl₂(110), one Pd atom takes 2 of an anionic ligand in exchange for the surface's halide", "what_changes": "the ligand", "here": "H"}, {"series": "On α-PdCl₂(110), one Pd atom takes one H after another", "what_changes": "their number", "here": 2}, {"series": "On chlorides, heavier halides and chlorinated surfaces, a metal atom takes as many H as its valence", "what_changes": "the surface", "here": "α-PdCl₂(110)"}], "method": {"slab": "The slab was cut from the crystal, at r²SCAN+rVV10's lattice, as a stoichiometric and nonpolar one whose ending the learned potential PET-MAD chose. Both its sides were relaxed in r²SCAN+rVV10 before its lowest atoms were held. For this record DFT relaxed all but the 20 held atoms of the slab's 72 (Pd₂₄Cl₄₈), in a periodic cell of 13.30 by 13.30 Å at 61° (1.55 nm²) that is 30 Å high.", "dft": "Plane-wave PAW DFT in our DFT code, with a cutoff of 570 eV (around which the plane waves fade out), a 2×2 mesh of k-points shifted from Γ by 0.5 and 0.5 of a step, Gaussian smearing of 0.02 eV and a dipole correction. Each gas is one molecule in a box, at the same cutoff. Structures were converged on r²SCAN+rVV10's own forces, to 0.03 eV/Å unless a doubt says otherwise, by our optimiser, in which a learned potential only chooses the next point. Each energy is then a single point with a search for lower electronic states, magnetic ones included. The values in HSE06-D3(BJ), rev-vdW-DF2 and RPBE are such single points on r²SCAN+rVV10's structures, and not those methods' own minima or saddles. RPBE has no dispersion term, so can put a state that dispersion binds, as it does a large adsorbed molecule, far too high.", "search": "Each changed surface was searched with the potential PET-MAD-S 1.6, learned from r²SCAN without spin, with D3(BJ) added, in 144 to 624 relaxations from random starts, short hot dynamics, ligands placed anew and hops of anions. Only forms in which every ligand is whole and bonded to the reacting atom, and no other metal atom has moved by over 1.6 Å, were counted. Those counts include a deeper search, from new starts and with more moves of anions, for the surface with 2 H on its Pd atom and 2 Cl fewer and the surface without its Pd atom and 2 Cl. The vacancy was also searched without the limit on moves. Molecules' shapes and spins were searched with the learned potential OrbMol-v2. DFT relaxed the lowest one or few of each, and its own lowest is given. A lower form may exist.", "crystal": "The bulk crystal is PdCl₂ in the space group Pnnm, relaxed in r²SCAN+rVV10, with a 6×2×6 mesh of k-points."}, "known_errors": ["This sort missed our check against the temperatures at which chlorosilanes and TiCl₄ begin to etch fluoride powders, which tests only an order. Over 17 cases, the energy of an atom's whole removal from one flat face in r²SCAN+rVV10 put 28 of 38 like pairs (74%) in the measured order, where the mark was 75% and chance gives 50%. Those cases rest on seven slabs, and no other ligand or sort of surface was tested.", "A search with twice the effort and another seed led DFT to a form of one of the changed surfaces over 0.1 eV lower in 11 of 46 repeated cases (by up to 1.33 eV). Those repeats were made without any deeper search. On halides, slabs with 1.5 to 2.1 times the atoms changed 12 cases' energies by 0.076 eV on average (2.1% of their mean size), and by at most 0.22. VASP, on the same structures and where it found the same total moments, changed 26 cases' energies by 0.035 eV on average (1.3% of their mean size), and by at most 0.18. A finer k-mesh changed 24 cases' energies by 0.007 eV on average (0.2% of their mean size), and by at most 0.08.", "With two or more ligands on the atom, one search alone can miss a far lower form. ", "Molecules and crystals passed our check of the changes between like cases, against measured or tabulated enthalpies, which include the vibrations that these energies lack. r²SCAN+rVV10's mean errors, with their shares of the enthalpies' mean size, were 0.17 eV (5%) for 19 sublimations of halides, 0.10 eV (9%) for 13 gaseous dimers and adducts, 0.31 eV (33%) for 9 gas reactions that each exchange two to four F for Cl (half of it from InF₃ alone) and 0.33 eV (35%) for 4 reactions that form gaseous acetylacetonates. In the first two groups its values mostly lie above the enthalpies. On r²SCAN+rVV10's structures the four shares were 4, 8, 50 and 52% in HSE06-D3(BJ); 11, 10, 39 and 46% in rev-vdW-DF2; 43, 42, 41 and 53% in RPBE; 4, 5, 35 and 24% in ωB97M-V.", "Energies are electronic ones, extrapolated to no smearing, with no zero-point, thermal or entropy terms and no spin–orbit coupling. They hold for this slab and coverage, and the slab's size wasn't varied for this case.", "These are differences between minima. No barrier was calculated, nor any decomposition of the ligands, and each gas is the one written molecule, though some would condense or form larger ones."], "values": [{"quantity": "energy to take up the last ligand from its acid", "definition": "[the surface with 1 H on its Pd atom and 1 Cl fewer] + H₂ → [the surface with 2 H on its Pd atom and 2 Cl fewer] + HCl", "eV": {"r²SCAN+rVV10": 0.95, "HSE06-D3(BJ)": 0.97, "rev-vdW-DF2": 0.78, "RPBE": 0.32}, "agreement": "The 3 methods with dispersion agree on the sign, and span 0.19 eV, or 20% of r²SCAN+rVV10's value. RPBE, without dispersion, has the same sign as r²SCAN+rVV10."}, {"quantity": "energy for the atom to leave with its ligands", "definition": "[the surface with 2 H on its Pd atom and 2 Cl fewer] → [the surface without its Pd atom and 2 Cl] + PdH₂", "eV": {"r²SCAN+rVV10": 3.82, "HSE06-D3(BJ)": 3.82, "rev-vdW-DF2": 3.41, "RPBE": 1.98}, "agreement": "The 3 methods with dispersion agree on the sign, and span 0.41 eV, or 11% of r²SCAN+rVV10's value. RPBE, without dispersion, has the same sign as r²SCAN+rVV10."}, {"quantity": "energy for the atom to leave as its plain halide", "definition": "[the starting surface] → [the surface without its Pd atom and 2 Cl] + PdCl₂", "eV": {"r²SCAN+rVV10": 5.25, "HSE06-D3(BJ)": 5.58, "rev-vdW-DF2": 4.62, "RPBE": 2.37}, "agreement": "The 3 methods with dispersion agree on the sign, and span 0.96 eV, or 18% of r²SCAN+rVV10's value. RPBE, without dispersion, has the same sign as r²SCAN+rVV10."}, {"quantity": "energy of the whole removal from this site", "definition": "[the starting surface] + 2 H₂ → [the surface without its Pd atom and 2 Cl] + PdH₂ + 2 HCl", "eV": {"r²SCAN+rVV10": 5.7, "HSE06-D3(BJ)": 5.71, "rev-vdW-DF2": 4.98, "RPBE": 2.56}, "agreement": "The 3 methods with dispersion agree on the sign, and span 0.73 eV, or 13% of r²SCAN+rVV10's value. RPBE, without dispersion, has the same sign as r²SCAN+rVV10."}, {"quantity": "energy of the vacancy's healing", "definition": "[the surface without its Pd atom and 2 Cl] → [the surface without its Pd atom and 2 Cl, with its other metal atoms free to change sites]", "eV": {"r²SCAN+rVV10": -1.26, "HSE06-D3(BJ)": -1.17, "rev-vdW-DF2": -1.23, "RPBE": -1.37}, "agreement": "The 3 methods with dispersion agree on the sign, and span 0.09 eV, or 7% of r²SCAN+rVV10's value. RPBE, without dispersion, has the same sign as r²SCAN+rVV10."}, {"quantity": "energy of the whole removal from the bulk crystal", "definition": "[one Pd atom's share of the bulk crystal] + 2 H₂ → PdH₂ + 2 HCl", "eV": {"r²SCAN+rVV10": 3.41, "HSE06-D3(BJ)": 3.16, "rev-vdW-DF2": 3.05, "RPBE": 1.67}, "agreement": "The 3 methods with dispersion agree on the sign, and span 0.36 eV, or 11% of r²SCAN+rVV10's value. RPBE, without dispersion, has the same sign as r²SCAN+rVV10."}], "notes": ["In the search for the surface with 2 H on its Pd atom and 2 Cl fewer, the learned potential met a form 0.27 eV below its own lowest, in which a ligand was no longer bonded to the reacting atom, and which DFT didn't calculate. That form was passed over, so the state may be metastable.", "For PdCl₂, a form whose total moment is 2 μB smaller lies only 0.21 eV higher in r²SCAN+rVV10. The other methods didn't calculate it.", "The energies of leaving and removal are to the vacancy at the atom's own site. Adding the energy of healing gives them once its neighbours have moved."], "states": {"about": "All of these are r²SCAN+rVV10's, unless a key names another method. An atom's number is its place in the cell, and a bonded neighbour is any atom within about 1.3 times the sum of the covalent radii. Atoms' moments are Hirshfeld's. A slab's gap and edges are those of the whole thin slab at its k-points, surface states and underside included, so they aren't the material's own. Those points omit Γ, so they can overstate even the slab's gap, and serve only to compare states. Where a molecule has no bound empty level, its LUMO is a state of its box. The dipole is the whole cell's, and is positive where its positive end is on top. Numbers differ from state to state. Positions are those of the reacting atom, its ligands and their bonded neighbours, or of the atoms around a vacancy, with the vacuum along +z.", "each": [{"state": "the starting surface", "formula": "Pd₂₄Cl₄₈", "bonded_neighbours_Å": {"Pd15": "Cl58 2.31, Cl59 2.31, Cl60 2.31, Cl69 2.31"}, "bonds_that_tie_it_to_the_surface_Å": {"Pd15": [2.31, 2.31, 2.31, 2.31]}, "bader_charges_e": {"Pd15": 0.69}, "gap_eV": {"r²SCAN+rVV10": 1.17, "HSE06-D3(BJ)": 2.55}, "band_edges_from_the_vacuum_eV": {"r²SCAN+rVV10": {"highest_filled": -6.67, "lowest_empty": -5.5}, "HSE06-D3(BJ)": {"highest_filled": -7.51, "lowest_empty": -4.96}}, "dipole_e_Å": 0.0, "positions_Å": "Pd15 13.48 4.01 14.07; Cl58 12.97 1.76 14.23; Cl59 11.26 4.66 14.22; Cl60 13.98 6.27 14.00; Cl69 15.70 3.36 14.00"}, {"state": "the surface with 1 H on its Pd atom and 1 Cl fewer", "formula": "Pd₂₄HCl₄₇", "bonded_neighbours_Å": {"Pd15": "H72 1.75, Cl59 2.24, Cl68 2.35, Cl58 2.39"}, "bonds_that_tie_it_to_the_surface_Å": {"Pd15": [2.24, 2.35, 2.39]}, "ligands'_bonds_to_metal_atoms_Å": ["H: H72–Pd15 1.75, H72–Pd17 1.76"], "rise_from_its_starting_place_Å": -0.05, "bader_charges_e": {"Pd15": 0.6, "H72": -0.15}, "gap_eV": {"r²SCAN+rVV10": 0.9, "HSE06-D3(BJ)": 2.21}, "dipole_e_Å": -0.02}, {"state": "the surface with 2 H on its Pd atom and 2 Cl fewer", "formula": "Pd₂₄H₂Cl₄₆", "other_starts_relaxed_by_dft_lie_higher_by_eV": [0.0, 0.21, 0.33], "bonded_neighbours_Å": {"Pd15": "H72 1.83, H71 1.84, Cl59 2.28, Cl58 2.28"}, "bonds_that_tie_it_to_the_surface_Å": {"Pd15": [2.28, 2.28]}, "ligands'_bonds_to_metal_atoms_Å": ["H: H71–Pd15 1.84, H71–Pd17 1.71", "H: H72–Pd15 1.83, H72–Pd22 1.71"], "rise_from_its_starting_place_Å": -0.1, "bader_charges_e": {"Pd15": 0.53, "H71": -0.13, "H72": -0.13, "sum over the ligands": -0.26}, "gap_eV": {"r²SCAN+rVV10": 0.61, "HSE06-D3(BJ)": 1.78}, "band_edges_from_the_vacuum_eV": {"r²SCAN+rVV10": {"highest_filled": -6.69, "lowest_empty": -6.08}, "HSE06-D3(BJ)": {"highest_filled": -7.52, "lowest_empty": -5.75}}, "dipole_e_Å": -0.04, "positions_Å": "Pd15 13.57 4.00 13.97; Pd17 12.22 6.73 13.98; Pd22 14.90 1.28 14.00; Cl58 12.72 1.89 14.14; Cl59 14.41 6.12 13.93; H71 12.05 5.03 14.04; H72 15.08 2.98 13.93"}, {"state": "H₂", "formula": "H₂", "bonded_neighbours_Å": {"H1": "H2 0.74"}, "bader_charges_e": {"H1": 0.0, "H2": 0.0}}, {"state": "HCl", "formula": "HCl", "bonded_neighbours_Å": {"H1": "Cl2 1.28"}, "bader_charges_e": {"H1": 0.29, "Cl2": -0.29}}, {"state": "the surface without its Pd atom and 2 Cl", "formula": "Pd₂₃Cl₄₆", "other_starts_relaxed_by_dft_lie_higher_by_eV": [0.06, 0.14, 0.23, 0.41], "bonded_neighbours_Å": {"Cl57": "Pd16 2.24", "Cl66": "Pd21 2.24", "Pd16": "Cl57 2.24, Cl60 2.31, Cl59 2.38, Cl41 2.42", "Pd21": "Cl66 2.24, Cl65 2.31, Cl62 2.38, Cl40 2.42"}, "gap_eV": {"r²SCAN+rVV10": 0.56, "HSE06-D3(BJ)": 1.68}, "dipole_e_Å": -0.51, "positions_Å": "Pd16 12.09 7.14 13.87; Pd21 15.55 1.28 13.87; Cl57 14.22 6.67 14.40; Cl66 16.16 3.37 14.40"}, {"state": "PdH₂", "formula": "PdH₂", "other_starts_relaxed_by_dft_lie_higher_by_eV": [2.1], "bonded_neighbours_Å": {"Pd1": "H2 1.51, H3 1.51"}, "bader_charges_e": {"Pd1": 0.0, "H2": 0.0, "H3": 0.0}, "homo_lumo_gap_eV": {"r²SCAN+rVV10": 3.1, "HSE06-D3(BJ)": 4.12}, "positions_Å": "Pd1 8.47 7.29 8.15; H2 8.43 8.48 7.24; H3 7.43 8.23 8.71"}, {"state": "PdCl₂", "formula": "PdCl₂", "other_starts_relaxed_by_dft_lie_higher_by_eV": [0.21], "bonded_neighbours_Å": {"Pd1": "Cl2 2.18, Cl3 2.18"}, "bader_charges_e": {"Pd1": 0.68, "Cl3": -0.34}, "moments_muB": {"molecule": 2.0, "Pd1": 1.11, "Cl2": 0.44, "Cl3": 0.44}}, {"state": "the surface without its Pd atom and 2 Cl, with its other metal atoms free to change sites", "formula": "Pd₂₃Cl₄₆", "other_starts_relaxed_by_dft_lie_higher_by_eV": [0.2], "bonded_neighbours_Å": {"Pd7": "Cl54 2.34, Cl42 2.34, Cl66 2.35, Cl57 2.35", "Cl66": "Pd21 2.31, Pd7 2.35", "Cl57": "Pd16 2.31, Pd7 2.35", "Pd21": "Cl66 2.31, Cl40 2.32, Cl62 2.32, Cl65 2.35", "Pd16": "Cl57 2.31, Cl41 2.32, Cl59 2.32, Cl60 2.35"}, "gap_eV": {"r²SCAN+rVV10": 1.15, "HSE06-D3(BJ)": 2.52}, "dipole_e_Å": -0.06}]}, "run_times": ["r²SCAN+rVV10 relaxation in our DFT code, with the learned potential PET-MAD choosing the steps, 13 runs (69 to 72 atoms): 73 to 327 s each on 16 vCPUs (AMD EPYC, Intel Xeon).", "r²SCAN+rVV10 single point in our DFT code, with a search for lower electronic states, 13 runs (69 to 72 atoms): 281 to 704 s each on 16 vCPUs (AMD EPYC, Intel Xeon, Intel Xeon 6975P-C).", "search for low forms with the learned potential PET-MAD and D3(BJ), 7 runs (69 to 72 atoms): 654 to 2,567 s each on 16 vCPUs (AMD EPYC, Intel Xeon).", "search for low forms with the learned potential PET-MAD and D3(BJ) (72 atoms): 935 s on 32 vCPUs (AMD EPYC).", "rev-vdW-DF2 single point in our DFT code, with a search for lower electronic states, 5 runs (69 to 72 atoms): 170 to 854 s each on 16 vCPUs (AMD EPYC, AMD EPYC 9755, Intel Xeon).", "RPBE single point in our DFT code, with a search for lower electronic states, 5 runs (69 to 72 atoms): 154 to 547 s each on 16 vCPUs (AMD EPYC, Intel Xeon 6975P-C, Intel Xeon Platinum 8375C).", "HSE06-D3(BJ) single point in our DFT code, with a search for lower electronic states, 2 runs (69 to 72 atoms): 30 to 31 s each on one H200.", "HSE06-D3(BJ) single point in our DFT code, with a search for lower electronic states, 3 runs (69 to 72 atoms): 37 to 82 s each on one H100.", "search for a molecule's low forms with the learned potential OrbMol-v2, 4 runs (2 to 3 atoms): 9 to 16 s each on 8 vCPUs (AMD EPYC, Intel Xeon).", "r²SCAN+rVV10 relaxation of a molecule in our DFT code, with the learned potential OrbMol-v2 choosing the steps, 6 runs (2 to 3 atoms): 10 to 163 s each on 16 vCPUs (AMD EPYC).", "r²SCAN+rVV10 single point of a molecule in our DFT code, with a search for lower electronic states, 6 runs (2 to 3 atoms): 37 to 410 s each on 8 vCPUs (AMD EPYC, Intel Xeon).", "rev-vdW-DF2 single point of a molecule in our DFT code, with a search for lower electronic states, 4 runs (2 to 3 atoms): 16 to 48 s each on 8 vCPUs (AMD EPYC, AMD EPYC 9755).", "RPBE single point of a molecule in our DFT code, with a search for lower electronic states, 4 runs (2 to 3 atoms): 8 to 41 s each on 8 vCPUs (AMD EPYC, AMD EPYC 9755).", "HSE06-D3(BJ) single point of a molecule in our DFT code, with a search for lower electronic states, 3 runs (2 to 3 atoms): 17 to 70 s each on 8 vCPUs (AMD EPYC, Intel Xeon).", "ωB97M-V single point of a molecule in our DFT code, with a search for lower electronic states, 3 runs (2 to 3 atoms): 60 to 233 s each on 8 vCPUs (AMD EPYC, Intel Xeon).", "HSE06-D3(BJ) single point of a molecule in our DFT code, with a search for lower electronic states (3 atoms): 18 s on one H200.", "ωB97M-V single point of a molecule in our DFT code, with a search for lower electronic states (3 atoms): 37 s on one H200.", "r²SCAN+rVV10 single point of the bulk crystal in our DFT code, with a search for lower electronic states (6 atoms): 10 s on 16 vCPUs (AMD EPYC).", "rev-vdW-DF2 single point of the bulk crystal in our DFT code, with a search for lower electronic states (6 atoms): 7 s on 16 vCPUs (AMD EPYC).", "RPBE single point of the bulk crystal in our DFT code, with a search for lower electronic states (6 atoms): 5 s on 16 vCPUs (AMD EPYC).", "HSE06-D3(BJ) single point of the bulk crystal in our DFT code, with a search for lower electronic states (6 atoms): 12 s on one H200."]}